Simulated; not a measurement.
{"formula": "Rb2SnSi3O9", "space_group": "P6_3/m", "property": "large polarons", "method": {"name": "r²SCAN, by Fröhlich's model and Feynman's solution of it, from the band masses, the Born charges and the vibrations at Γ", "program": "dft", "known_error": "In our tests on six simple semiconductors and halides, the electrons' coupling lay within 20% of the value that follows from measurements in five (listed by Devreese, arXiv:cond-mat/0004497) and was half of it in CuCl (whose measured phonon we took from memory), and holes, edges of d or f bands and compounds of Pb, Bi or Po weren't tested."}, "notes": ["Spin–orbit coupling is left out. Where an edge is made of the levels of Sn, other than s levels, it can change that carrier's mass severalfold, and the other values change with the mass.", "Masses are in electron masses, at the polar phonons' energy from each band edge, and α is the Fröhlich coupling. The model leaves out short-range forces, which can trap a carrier whatever its α.", "The remaining notes are on the crystal's structure and ground state.", "The gap in r²SCAN is typically 20 to 30% too narrow, by our tests."], "structure": {"cell": {"a": 7.002, "c": 10.079}, "sites": [["Rb", "4f", "1/3", "2/3", 0.0595], ["Sn", "2b", 0, 0, 0], ["Si", "6h", 0.3834, 0.1369, 0.25], ["O", "6h", 0.4959, 0.4073, 0.25], ["O", "12i", 0.0322, 0.7769, 0.6141]], "relaxed_in": "r²SCAN", "starting_structure": "a measured one from the Crystallography Open Database"}, "values": {"electron_frohlich_coupling": 2.65, "electron_polaron_binding_meV": 148, "electron_polaron_mass_m_e": 0.81, "hole_frohlich_coupling": 6.98, "hole_polaron_binding_meV": null, "hole_polaron_mass_m_e": null, "mean_longitudinal_polar_phonon_meV": 54}, "ground_state": {"method": "r²SCAN", "program": "dft", "energy_above_hull_meV_per_atom": 0, "magnetic_order": "none"}, "notes_on_the_results": {"notes": ["ε∞ is 2.67 and ε₀ is 6.64, and 1/ε∞ − 1/ε₀, as a mean over directions, is 0.225. The longitudinal polar modes that screen most lie between 14 and 138 meV. One mean stands for them only roughly.", "Electrons, at Γ: the conductivity mass is 0.47, and α uses ⟨√m⟩² = 0.47. Summed over the polar modes, α is 2.65, and with a mean phonon of 54 meV the length √(ħ/2mω) is 12.3 Å. The polaron is bound by 148 meV, and its mass is 0.81.", "Holes, at M: the conductivity mass is 3.2, and α uses ⟨√m⟩² = 3.2. Summed over the polar modes, α is 6.98, and with a mean phonon of 54 meV the length √(ħ/2mω) is 4.7 Å. The polaron is bound by 436 meV, and its mass is 76. With the band's anisotropy, the coupling adds to the polaron's mass, to first order, as α = 8.66 would in a round band. By direction and band, the masses run from about 1.5 to 11 or more, so one mass stands for them only roughly. The polaron's binding and mass count as no value, since so strongly coupled a carrier may well trap itself and hop, which a large polaron's model doesn't describe. The conductivity mass and the polaron's mass are unsure, since they depend on how the band is interpolated and averaged between the calculated directions.", "Each band within 0.12 eV of an edge is calculated out to 0.4 Å⁻¹ from it, and interpolated smoothly between the calculated directions. The conductivity mass is from the carriers' mean squared speed in those bands, by Boltzmann's weights. Their kT is set to two fifths of the phonons' energy, so that a parabolic band's current would be carried at that energy.", "For the coupling and the range of masses, a band is taken as a parabola in each direction, which understates α and the polaron's mass where it flattens further out. Where it doesn't reach the phonons' energy, the parabola is fitted where it comes nearest to that, and is rough. In the coupling, a split-off band counts by its Boltzmann factor at 300 K, or is left out if it's over 0.04 eV away and flat in some direction. A polaron's mass is the conductivity mass times the factor that Feynman's whole solution gives for the ellipsoid that best fits its band."]}, "run_times": {"this_property": ["r²SCAN DFPT Γ-point phonons, permittivity and Born charges with their ground state (30 atoms, 48 k-points, further k-points of its own for the field's response): 51 s on 16 vCPUs (AMD EPYC).", "r²SCAN single point with band energies, 2 runs (30 atoms, 48 k-points): 9 s (bands at 49 k-points) and 26 s (bands at 91 k-points) on 16 vCPUs.", "Together these used 23 vCPU-minutes."]}}